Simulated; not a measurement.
{"fragment": "CNH2", "formula": "CH2N", "face": "Ni₂Al₃(10-11)", "about": "Part of a network of reactions for the thermal atomic layer deposition of Ni2Al3 on itself. The slab was cut from the crystal at rev-vdW-DF2's lattice (a = 4.023, c = 4.895 Å), and is 8.5 Å thick, with its lowest 56% of atoms held and Al outermost. In rev-vdW-DF2 it had the lowest surface energy of 27 endings of 9 low-index faces that aren't polar, each in its smallest cell, at chemical potentials midway between those of the film's equilibria with its two neighbouring solids. In rev-vdW-DF2's tests of this slab with Cl, CO and an adatom, a finer k-mesh than the energies' moved an energy of adsorption by up to 0.01 eV (0.9%), a wider cell (where the site was the same) by 0.01 eV (0.9%), and more held layers by 0.04 eV (2.9%), where the percentages are of those energies' mean size.", "method": "Plane-wave PAW DFT. rev-vdW-DF2 made the structures and vibrations, from starts that learned potentials proposed, and r²SCAN+rVV10, optB88-vdW and RPBE are single points on those structures. optB88-vdW is close kin to rev-vdW-DF2, so their agreement shows little, and RPBE has no dispersion, so it binds large fragments too weakly. A star marks what is adsorbed. Each fragment is alone in its cell on a clean face, where a film that grows is crowded and rough. Energies are electronic, with no zero-point energy unless they say so. The slab is Al60Ni30, with its lowest 50 atoms held, in a cell of 1.21 nm² by 25 Å, with a dipole correction. Its k-mesh is 2×2 shifted for structures and 3×3 for energies, which are extrapolated from a Gaussian smearing of 0.2 eV. Each energy had a search for lower electronic states. rev-vdW-DF2's also tested for a magnet, and the other methods have spin only where it found one. Free molecules and solids were relaxed in rev-vdW-DF2 too, in cells and meshes of their own, and each method has one cutoff for them and the slab. Atoms count as bonded within 1.22 times the sum of their covalent radii plus 0.1 Å, and hollows of different stacking aren't told apart. Wavenumbers are with the slab held still, so by the reduced mass the stretch of a bond to one of its atoms is too low, by up to about half where that atom is much the lighter.", "search": "The learned potential PET-MAD relaxed 40 starts, which were made by docking it at random sites. It then tried 16 changes to the lowest. Another learned potential relaxed 96 more starts. DFT relaxed 3 of the proposed structures.", "known_errors": ["Against 9 binding energies of H, O and small molecules on Ru, Rh and Ir, derived from measurements, the mean absolute error was 0.33 eV (29% of the mean size) in rev-vdW-DF2, 0.49 (43%) in r²SCAN+rVV10, 0.33 (29%) in optB88-vdW and 0.29 (25%) in RPBE. In rev-vdW-DF2, all of them were too strong. RPBE's error is mostly that of NH₃ and two alkanes, which it binds too weakly or not at all. In rev-vdW-DF2, 7 differences between them of over 0.2 eV (0.61 on average) were 25% off, and 100% had the right sign. So rev-vdW-DF2 missed our pass mark (0.2 eV and 25%, with differences under 50% off and 85% right in sign). Trends between faces are barely tested. No measured case had a halogen, a precursor or a large ligand, or was on Mo or a compound.", "A random 75 early fragments were searched again, about three times as hard and from another seed. In rev-vdW-DF2 that found a state over 0.1 eV lower (3% of a mean formation energy) in 6 of them, by at most 0.8 eV. The larger ones among them had had about 50 to 65 starts on PET-MAD, where later ones have 112."], "formation_energy_eV": {"reaction": "CH4(g) + NH3(g) → CNH2* + 2.5 H2(g)", "rev-vdW-DF2": 0.99, "r²SCAN+rVV10": 1.03, "optB88-vdW": 0.93, "RPBE": 1.65, "range": "0.72 eV, 63% of their mean size (0.10 eV without RPBE)", "signs": "agree"}, "in_rev-vdW-DF2": {"bonded": "C to 4 Al; N to 1 Al", "bonds_to_the_slab_Å": {"C1–Al(s)": [2.02, 2.08, 2.08, 2.12], "N2–Al(s)": [2.05]}, "own_bonds_Å": {"C1–N2": 1.52, "N2–H3": 1.03, "N2–H4": 1.03}, "bader_charge_e": -2.31, "bader_charges_e": {"C1": -1.88, "N2": -1.16, "H3": 0.36, "H4": 0.36}, "work_function_eV": {"clean": 3.87, "with_it": 3.42}, "largest_move_of_a_slab_atom_Å": 0.25, "poses_and_their_eV_above_it_on_the_structures_mesh": [["C to 4 Al; N to 1 Al", 0.0], ["C to 4 Al; N to 1 Al", 0.22]], "structure_Å": "C1 0.00 0.00 0.83; N2 0.54 0.91 1.92; H3 -0.18 1.33 2.52; H4 1.26 0.47 2.52; Al(s) -1.58 0.97 -0.12; Al(s) 1.60 -0.93 -0.12; Al(s) 1.02 1.71 0.10; Al(s) -0.98 -1.63 0.14"}, "run_times": ["a search for a fragment's poses with the learned potential PET-MAD (94 atoms): 186 s on 16 vCPUs (Intel Xeon).", "relaxations with a learned potential, and not DFT (94 atoms): 5 s on one shared H100.", "rev-vdW-DF2 relaxation of a slab, 4 runs (90 to 94 atoms): 31 to 147 s each on 16 vCPUs (AMD EPYC, Intel Xeon).", "rev-vdW-DF2 single point on a slab, with a search for lower electronic states, 3 runs (90 to 94 atoms): 43 to 650 s each on 16 vCPUs (Intel Xeon).", "r²SCAN+rVV10 single point on a slab, with a search for lower electronic states, 2 runs (90 to 94 atoms): 135 to 187 s each on 16 vCPUs (AMD EPYC, Intel Xeon).", "optB88-vdW single point on a slab, with a search for lower electronic states, 2 runs (90 to 94 atoms): 32 to 72 s each on 16 vCPUs (AMD EPYC, Intel Xeon).", "RPBE single point on a slab, with a search for lower electronic states, 2 runs (90 to 94 atoms): 42 to 89 s each on 16 vCPUs (AMD EPYC, Intel Xeon).", "rev-vdW-DF2 force constants of an adsorbate by finite differences in the DFT code (94 atoms): 445 s on 16 vCPUs (AMD EPYC)."]}